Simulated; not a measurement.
{"material": "amorphous Al₄₇Hf₃₅Si₁₈ oxide", "nominal_atomic_percent": {"Al": 17.0, "Hf": 12.66, "O": 63.83, "Si": 6.51}, "how_its_cells_were_made": "The learned potential PET-MAD-S 1.6 cooled 6 melts of about 99 atoms (starting temperature 4000 to 4400 K) at 89 to 98 K/ps, with its pressure corrected to DFT's, to 45% of their starting temperature, and then to 300 K in a few ps. VASP, in r²SCAN+rVV10 without spin, then relaxed each glass's atoms and volume at 0 K. Springs kept the hot anions from pairing. So fast a quench leaves more disorder than a real glass has, and the composition may really crystallise or unmix.", "cell": "Number 1 of 6. One cell's values scatter about the glass's.", "atoms_in_the_cell": {"Al": 18, "Hf": 13, "O": 65, "Si": 6}, "structure": {"method": "A learned potential's quench, last relaxed in r²SCAN+rVV10 by our DFT code.", "cubic_cell_side_angstrom": 10.508, "positions_angstrom": {"Al": [[8.12, 5.29, 5.26], [1.53, 5.9, 1.86], [4.39, 0.03, 6.06], [7.24, 7.93, 1.66], [0.88, 6.31, 9.42], [0.35, 9.47, 8.4], [5.25, 2.96, 1.48], [9.35, 0.65, 1.93], [5.27, 5.21, 7.91], [3.73, 8.13, 7.8], [1.78, 10.07, 2.82], [5.31, 5.27, 3.5], [8.33, 4.62, 2.63], [9.92, 0.38, 5.61], [7.25, 2.24, 3.44], [2.39, 1.62, 4.91], [10.39, 1.7, 9.71], [7.59, 2.66, 0.17]], "Hf": [[10.01, 7.59, 4.18], [0.18, 4.2, 7.53], [7.3, 9.44, 4.25], [0.18, 3.68, 4.27], [8.02, 5.69, 9.81], [1.87, 2.55, 1.99], [2.89, 2.97, 9.46], [7.81, 2.5, 7.19], [4.48, 6.19, 0.19], [5.46, 0.44, 9.3], [4.77, 10.47, 2.62], [2.38, 6.21, 6.04], [2.7, 9.76, 10.01]], "O": [[6.8, 5.81, 6.61], [8.06, 0.68, 3.15], [8.79, 6.89, 5.79], [0.36, 7.96, 9.94], [4.64, 9.71, 7.62], [1.05, 9.22, 4.16], [9.53, 9.49, 1.44], [8.91, 3.08, 3.45], [9.02, 1.6, 0.41], [2.63, 10.51, 5.67], [0.78, 7.58, 5.88], [4.52, 4.35, 4.81], [1.79, 3.15, 7.87], [6.79, 8.53, 6.01], [3.06, 8.21, 6.02], [2.87, 0.92, 3.14], [5.54, 3.62, 7.17], [5.41, 10.28, 4.64], [1.0, 4.73, 5.74], [7.69, 3.73, 9.31], [7.9, 7.5, 8.25], [3.46, 1.06, 9.14], [4.85, 4.65, 1.9], [7.04, 5.08, 3.82], [4.26, 10.25, 0.67], [6.07, 5.99, 9.29], [8.11, 7.79, 3.23], [1.12, 2.67, 0.02], [7.17, 3.29, 1.8], [9.24, 9.43, 4.78], [1.6, 9.3, 1.21], [9.0, 4.04, 6.2], [1.53, 5.92, 7.86], [2.07, 8.86, 8.26], [8.26, 7.75, 0.15], [3.13, 6.81, 1.72], [6.68, 9.48, 9.77], [9.87, 5.46, 8.97], [3.84, 7.92, 9.65], [0.85, 0.23, 9.54], [5.96, 6.88, 1.23], [9.52, 5.48, 3.91], [6.64, 2.66, 5.14], [0.54, 0.98, 2.34], [5.51, 1.84, 2.85], [0.27, 7.24, 2.06], [0.87, 4.33, 2.37], [2.15, 3.1, 3.97], [4.08, 1.88, 5.76], [0.45, 9.92, 6.68], [9.15, 9.66, 8.75], [9.7, 2.44, 8.25], [2.14, 6.53, 3.89], [6.38, 9.34, 2.35], [8.45, 1.05, 6.11], [5.96, 1.97, 0.08], [4.11, 6.41, 7.25], [0.52, 1.71, 5.15], [1.79, 5.54, 0.14], [8.61, 5.33, 1.1], [6.52, 1.28, 7.98], [3.35, 8.99, 3.12], [3.53, 2.65, 0.98], [4.13, 4.54, 9.34], [4.78, 6.89, 3.87]], "Si": [[8.01, 8.73, 9.35], [7.48, 7.3, 6.69], [1.64, 9.1, 5.76], [0.16, 8.47, 0.98], [5.15, 3.15, 5.66], [3.42, 7.37, 3.22]]}}, "density": {"method": "The volume that VASP's r²SCAN+rVV10 gave after the learned potential's quench.", "known_error": "It was 4% from the measured density (root mean square) in 45 oxide glasses and dense films.", "g_per_cm3": 5.75}, "thermal_conductivity": {"method": "Calculated by the harmonic theory of Allen and Feldman, in r²SCAN+rVV10 without spin, by our plane-wave PAW DFT code. That relaxed the cell's atoms again at its volume, to 0.003 eV/Å, and found its force constants by perturbation theory, at 500 eV and Γ. They were interpolated to 4×4×4 wavevectors, with the long-ranged forces of the Born charges. A mode's diffusivity sums its couplings to the others by the heat flux, and we gave that sum's delta function a Gaussian's standard deviation of 1.3 meV, which is four spacings of the lower half of the modes. The modes have Bose–Einstein statistics, and the structure is frozen at every temperature. Anharmonicity, the long free paths of sound waves, any electrons' heat and a film's interfaces are left out.", "known_error": "It usually reads low, and it failed its check on films. For about 55 bulk oxide glasses at room temperature, it gave a median 0.8 of the measured value, and 0.65 to 1.1 for eight in ten. About a quarter of those were measured as diffusivities, which we multiplied by our own heat capacities. For 19 oxide and nitride films the median was 0.8 too, but that range was 0.5 to 1.6, and it predicted the changes between one laboratory's films no better than assuming none. In–Zn and In–Ga–Zn oxides read 0.45 to 0.75, and no oxide of Hf or Zr could be checked. Other temperatures are nearly unchecked, and the cold values can be much lower still, as Si₃N₄'s was at 100 K.", "at_300_k_w_per_m_k": 0.915, "along_x_y_and_z_at_300_k_w_per_m_k": [0.933, 0.909, 0.905], "by_temperature_w_per_m_k": {"100 K": 0.383, "150 K": 0.574, "200 K": 0.722, "250 K": 0.833, "300 K": 0.915, "400 K": 1.02, "500 K": 1.09, "600 K": 1.13}}, "dielectric_response": {"method": "Perturbation theory in r²SCAN+rVV10 by our DFT code, on a shifted 2×2×2 mesh, with the ions' part from the harmonic modes at Γ. One soft mode can dominate that part in a cell.", "known_error": "These weren't themselves checked against measurements. In 356 oxide cells both constants were a median 2% above those of a method in VASP, whose static constant erred by about 25% against measured oxides. That one was 1.6 to 1.8 times too high for five of nine films with much La or Zr, and only 0.4 to 0.6 of the four highest measured constants, those of Nb₂O₅, SrTa₂O₆, LaLuO₃ and a bismuth borate.", "electronic_dielectric_constant": 3.4, "static_dielectric_constant": 11.9, "mean_born_charges_e": {"Al": 2.94, "Hf": 4.74, "O": -2.07, "Si": 3.35}}, "run_times": ["r²SCAN+rVV10 relaxation, perturbation theory with a field and Allen–Feldman sums in our DFT code (102 atoms): 579 s on 16 vCPUs (AMD EPYC)."]}